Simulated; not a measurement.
{"formula": "SrCaPdSi3", "space_group": "Fmmm", "property": "relaxed structure and formation energy", "method": {"name": "r²SCAN", "program": "dft", "known_error": "On alloys and other crystals with few anions or none in our tests, it missed measured formation enthalpies by 0.05 eV per atom and volumes by 1.5% on average. Its competing phases and elements may have used one too. Put on one zero, their energies agreed within 0.13 meV per atom in nine of ten, but about one magnetic run in fifty ended in another state."}, "notes": ["A learned potential took the relaxation's first steps, and DFT finished it. No distortion of lower symmetry was looked for, except any that an order of spins or orbitals brings, so the crystal may be unstable against one.", "The hull is built from a list of measured and predicted phases of these elements, in the same method. Most of those were relaxed by a learned potential and then loosely by DFT, which in a few left the potential's cell as it was.", "In our tests the cohesive energies of 22 transition metals missed by 0.4 eV per atom on average, and a compound carries its elements' errors in proportion.", "The states at the Fermi level are averaged over about 0.1 eV.", "A label such as Si1 counts that element's sites, in the structure's order.", "Our list of phases has no other structure of this formula, so none was compared."], "structure": {"cell": {"a": 8.276, "b": 8.977, "c": 14.245}, "sites": [["Sr", "8h", 0, 0.2465, 0], ["Ca", "8f", 0.25, 0.25, 0.25], ["Pd", "8i", 0, 0, 0.1681], ["Si", "8i", 0, 0, 0.3334], ["Si", "16n", 0.2479, 0, 0.4152]], "relaxed_in": "r²SCAN", "before_relaxation": {"source": "a calculated one from the Open Quantum Materials Database", "space_group": "Fmmm", "cell": {"a": 8.295, "b": 8.968, "c": 14.324}, "sites": [["Sr", "8h", 0, 0.2475, 0], ["Ca", "8f", 0.25, 0.25, 0.25], ["Pd", "8i", 0, 0, 0.1684], ["Si", "8i", 0, 0, 0.3336], ["Si", "16n", 0.2481, 0, 0.4156]]}}, "values": {"formation_energy_eV_per_atom": -0.703, "energy_above_hull_meV_per_atom": 14, "cohesive_energy_eV_per_atom": 4.37, "band_gap_eV": 0.0, "states_at_fermi_level_per_eV_per_atom": 0.33, "unenhanced_sommerfeld_coefficient_mJ_per_K2_per_mol_of_atoms": 0.78, "density_g_per_cm3": 4.0, "volume_Å3_per_atom": 22.05, "magnetic_order": "none", "dimensions_of_bonding": 3, "is_polar": false, "nearest_neighbours_Å": {"Pd–Si": 2.35, "Si–Si": 2.36, "Ca–Si": 3.25, "Sr–Pd": 3.26}, "neighbours": {"Sr": "2 Pd at 3.26 Å and 10 Si (4 at 3.27 and 6 at 3.29 Å)", "Ca": "8 Si (4 at 3.25 and 4 at 3.28 Å) and 4 Pd at 3.27 Å", "Pd": "3 Si (1 at 2.35 and 2 at 2.40 Å), 2 Sr at 3.26 Å and 4 Ca at 3.27 Å", "Si1": "1 Pd at 2.35 Å, 2 Si at 2.36 Å, 4 Ca at 3.28 Å and 2 Sr at 3.29 Å", "Si2": "2 Si at 2.36 and 2.42 Å, 1 Pd at 2.40 Å, 2 Ca at 3.25 Å and 4 Sr (2 at 3.27 and 2 at 3.29 Å)"}, "lowest_mixture_of_other_formulas": [{"formula": "Ca2PdSi3", "space_group": "P6/mmm", "share_of_atoms": 0.5, "formation_energy_eV_per_atom": -0.733, "structure_is_by_analogy": true}, {"formula": "Sr2PdSi3", "space_group": "Fmmm", "share_of_atoms": 0.5, "formation_energy_eV_per_atom": -0.701, "structure_is_from": "Alexandria"}], "energy_above_that_mixture_meV_per_atom": 14}, "notes_on_the_results": {"notes": ["The formation energy is relative to fcc Sr (ferromagnetic in r²SCAN, unlike the real metal; the moments lower it by about 8 meV per atom), fcc Ca, fcc Pd (ferromagnetic in r²SCAN, unlike the real metal; the moments lower it by about 10 meV per atom) and diamond Si.", "The relaxed crystal is itself among the listed phases, one from OQMD.", "No moments survive from a start with parallel spins."]}, "run_times": {"relaxation_and_ground_state": ["The learned potential PET-MAD, first guess at the structure, which DFT may not use (12 atoms): 11 s on 4 vCPUs (Intel Xeon).", "r²SCAN single point, 3 runs (12 atoms): from 13 s (147 k-points, light settings) to 25 s (147 k-points, spin-polarised, light settings) on 4 vCPUs (AMD EPYC), summing to 54 s.", "r²SCAN single point (12 atoms, 360 k-points): 8 s on 16 vCPUs (AMD EPYC).", "r²SCAN relaxation, 2 runs (12 atoms): 12 s (147 k-points, 6 steps) and 18 s (360 k-points, 5 steps) on 16 vCPUs (AMD EPYC).", "r²SCAN single point with band energies (12 atoms, 192 k-points, bands at 160 k-points): 15 s on 16 vCPUs (AMD EPYC).", "Together these used 18 vCPU-minutes."]}}